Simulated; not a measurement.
{"formula": "ZnInGaO4", "space_group": "R3m", "property": "point defect", "of": {"defect": "Co on In's site"}, "method": {"name": "DD-RSH-CAM supercell at one k-point, with the atoms relaxed from where r²SCAN left them after a search in PBEsol, and corrected for its size, with r²SCAN's changes of energy in a larger supercell of 175 atoms", "program": "VASP 6.6.1, with our DFT code for the band gap and the permittivities, and pydefect 0.10.1 for the correction", "known_error": "Only four levels of V to Ni in semiconductors were checked, which were 0.5 eV from measured ones on average and up to 1.2; those tests had no larger supercell and no relaxation in the hybrid. This method failed a later check on 3d metals on a host atom's site, though it would have passed without the cases in Ge. It missed 4 of 13 measured levels, and we allowed at most a fifth. With each missed one put at a band edge, it was off by 27% of the gap on average, and a guess of mid-gap by 28%. That leaves out 32 more, which it hadn't settled or hadn't been run for. Of the 8 in hosts other than Ge it missed 1, and was off by 19%, against that guess's 23%."}, "notes": ["Charges from +4 to −2 were calculated, in a supercell of 63 atoms whose images lie 9.9 Å apart. There, at one mean-value k-point, away from Γ, VASP relaxed 46 defect structures with PBEsol, and then, with r²SCAN, the best at each charge that the defect held. A relaxation stops, often at its first step in the second functional, once it is predicted to gain under 4 meV more in the first or 8 meV in the second, and that gain is counted. One that runs out of steps may have up to 50 meV left. The size correction (after Kumagai and Oba) uses a static permittivity of 9.4 to 13.0 by axis.", "An electron that might trap itself beside it wasn't sought.", "The remaining notes are on the crystal's structure and ground state.", "The gap of an oxide of Zn, Cd, In or tetravalent Sn in r²SCAN is often half the real one."], "caution": "Some of these results are doubtful; see the notes after them.", "structure": {"cell": {"a": 3.311, "c": 25.764}, "sites": [["Zn", "3a", 0, 0, 0], ["In", "3a", 0, 0, 0.2157], ["Ga", "3a", 0, 0, 0.4316], ["O", "3a", 0, 0, 0.0977], ["O", "3a", 0, 0, 0.3553], ["O", "3a", 0, 0, 0.5074], ["O", "3a", 0, 0, 0.9235]], "relaxed_in": "r²SCAN", "starting_structure": "a calculated one from the Materials Project"}, "values": {"stable_charges": null, "transition_levels": null}, "ground_state": {"method": "r²SCAN", "program": "our DFT code", "energy_above_hull_meV_per_atom": 22, "magnetic_order": "none"}, "notes_on_the_results": {"notes": ["VASP then relaxed the perfect cell and seven of the defect's structures in DD-RSH-CAM, on the same lattice. The perfect cell's atoms moved by up to 0.02 Å, which gained 0.05 eV, and the defect's structures were given the same moves beforehand. The valence-band top is the perfect cell's highest level, moved by r²SCAN's step from its k-point to the true top. The gap of 4.47 eV is DD-RSH-CAM's by our DFT code on r²SCAN's structure, plus the 0.05 eV by which relaxing widened it at the cell's k-point. DD-RSH-CAM's share of exact exchange falls from 100% at short range to 24% at long range, which is the inverse of the crystal's electronic permittivity, and is half way between at 0.3 Å.", "With r²SCAN, VASP also relaxed the states that are stable or nearly so in a larger supercell, of 175 atoms whose images lie 12.8 Å apart, and corrected them likewise. That changed their energies by −0.10 eV at +1, −0.08 eV at 0 and +0.08 eV at −1. DD-RSH-CAM wasn't run in that cell, and its energies at those charges are given the same changes. A still larger cell might move a level by up to as much again, either way.", "Its levels in DD-RSH-CAM aren't settled, since not every run finished soundly.", "Counting from the valence-band top, the study from r²SCAN's energies, in HSE06's gap of 3.0 eV, has (+1/0) at 1.16 eV; (0/−1) at 2.60 eV. That puts (+1/0) 1.85 eV and (0/−1) 0.41 eV below HSE06's conduction-band bottom.", "These further numbers aren't settled. By DD-RSH-CAM's own states, at +4, +3, +1, 0 and −1, (+3/+1) lies 0.87 eV above the valence-band top, and (+1/−1) lies 1.66 eV above the valence-band top.", "The functionals r²SCAN and HSE06 agree that this defect can turn positive (a donor level) or negative (an acceptor level), and that it is stable at a charge of +1, 0 and −1. A level counts here however deep it is, and needn't dope the crystal. Further charges may be stable in HSE06. The defect has no settled list of charges in DD-RSH-CAM. Of the levels that can be compared, (0/−1) differs most: r²SCAN and HSE06 put it 86% and 60% of the way up their gaps, and differ by 26% of the gap. Levels that aren't settled in DD-RSH-CAM are left out of this comparison, and the functionals may differ more on those. These results aren't independent: each hybrid starts from r²SCAN's structures and spins and tries no other charge, and r²SCAN takes HSE06's band edges.", "Across a series of dopants on In's site in this crystal, r²SCAN, HSE06 and DD-RSH-CAM only partly agree on the trend of the levels that all three give as values. Among 10 dopants, 23 pairs of those levels have the same charges and lie at least 5% of the gap apart in some functional, and all three put 18 of these pairs in the same order. That leaves out any level that one of them doesn't settle, on which they may agree less. On whether a dopant can turn positive, negative, both or neither anywhere in the gap, they agree for 10 of the 11 whose stable charges all three give."]}, "run_times": {"this_property": ["Our DFT code, r²SCAN DFPT permittivity and Born charges with their ground state (7 atoms, 256 k-points, further k-points of its own for the field's response): 12 s on 16 vCPUs (AMD EPYC).", "Our DFT code, RPA@r²SCAN dielectric matrix at one q-point with its ground state (7 atoms, 16 k-points, 732 empty bands, 150 eV screening cutoff): 9 s on 4 vCPUs (AMD EPYC).", "Our DFT code, DD-RSH-CAM single point (7 atoms, 121 k-points): 15 s on 16 vCPUs (AMD EPYC).", "Our DFT code, DD-RSH-CAM's screened stand-in single point with band energies (7 atoms, 121 k-points, bands at 3 k-points): 36 s on 16 vCPUs (AMD EPYC).", "Our DFT code, r²SCAN single point (7 atoms, 121 k-points): 4 s on 4 vCPUs (AMD EPYC).", "Our DFT code, HSE06 single point with band energies (7 atoms, 121 k-points, bands at 3 k-points): 31 s on 16 vCPUs (AMD EPYC).", "Our DFT code, r²SCAN single point with band energies (7 atoms, 432 k-points, bands at 4 k-points): 5 s on 4 vCPUs (AMD EPYC).", "Our DFT code, r²SCAN DFPT Γ-point phonons, permittivity and Born charges with their ground state (7 atoms, 256 k-points, further k-points of its own for the field's response): 15 s on 16 vCPUs (AMD EPYC).", "pydefect, finite-size charge corrections, 59 runs: 1 to 3 s each on 4 vCPUs, summing to 2.0 min.", "Its runs, timed or not, include those on the perfect crystal, and the semilocal search for the defect's structures."]}}